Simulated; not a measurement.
{"material": "amorphous SiO₂/largely crystalline HfO₂ with an oxide layer of 50% Sm and 50% Te", "family": "dipole layers between amorphous silica and largely crystalline hafnia", "design": {"dopant": "Sm", "codopant": "Te", "share": 50}, "added_cations_1e14_per_cm2": {"Sm": 3.63, "Te": 3.63}, "method": "Learned potentials made this structure. NEP89 quenched the two films, and PET-MAD relaxed them, and then, with every mass set to 25 u, melted the middle of the stack at 5000 K, held it at 3200 K for 4.5 ps, cooled it to 1400 K in 9 ps and then to 100 K, and relaxed it. r²SCAN in our DFT code at 500 eV (PAW, Γ point, dipole correction) then relaxed it for up to 12 steps, towards 0.12 eV/Å. Atoms tagged 0 stayed where the potentials put them, and those tagged 2 moved as one body. The undoped stacks' and crystalline oxides' values were calculated beforehand in our DFT code, with the same PAW files. A threshold shift is the vacuum step of a blank, which is the same stack with a layer of HfO₂, less this stack's. The learned potential is poor for open 4f shells, so it melted Y in place of Sm, and only the DFT relaxation tells the two apart. There Sm is trivalent, with its 4f electrons held in the core, so their levels are left out of the gap.", "check_against_measurements": "This method missed its check: for six elements, differences between mean shifts were 0.32 V off, where 0.25 was allowed and predicting no change gives 0.44. That supports a large change's direction, and not its size. The other quantities are unchecked. No measured shift was compared for Sm. No measured shift was compared for Te.", "limits": "There is no silicon channel, gate metal or fixed charge, and the layer was put at the interface by hand. The potentials have no explicit long-range electrostatics. PET-MAD's energies favour large dipoles more than r²SCAN's do, so it probably exaggerates differences between layers. The slab's free faces can set its gap. The melt's height is fixed by an assumed volume for each oxide, which the added thickness mostly repeats.", "note": "This is one small glass. Its step scatters from glass to glass by 0.6 to 1.2 V, depending on the layer, so only the mean of many is a prediction. A state's shares are as our DFT code divides it among the atoms, and another division would give other shares.", "caution": "Some of these results are doubtful; see the notes after them.", "zero_of_the_shifts": "The blank only adds HfO₂ to HfO₂, which should shift nothing, yet its vacuum step lies 0.26 ± 0.05 V from that of the stack with no layer, for an unknown cause. So the zero of these shifts is unsure by about that much, and those from the blank were mostly more negative than the measured ones.", "threshold_shift_of_all_cells_V": {"mean": -0.492, "standard_error": 0.078, "cells": 128, "mean_from_the_stack_with_no_layer": -0.228}, "r2SCAN": {"vacuum_step_hafnia_less_silica_eV": -1.896, "slab_gap_eV": 3.115, "highest_filled_state_shares": {"O": 0.8, "Si": 0.02, "Hf": 0.01, "Te": 0.16, "Sm": 0.01}, "lowest_empty_state_shares": {"O": 0.42, "Si": 0.0, "Hf": 0.05, "Te": 0.51, "Sm": 0.01}, "threshold_shift_V": 1.1, "largest_force_left_eV_per_angstrom": 0.384, "dopants": {"Sm": {"effective_coordination_number": 6.37, "oxygen_bond_angstrom": 2.397, "share_of_its_oxygens_on_Si": 0.27, "share_of_its_oxygens_on_Hf": 0.65}, "Te": {"effective_coordination_number": 3.42, "oxygen_bond_angstrom": 1.932, "share_of_its_oxygens_on_Si": 0.29, "share_of_its_oxygens_on_Hf": 0.5}}, "Si_O_Si_bridges": 44, "oxygens_on_one_Si": 8, "O_O_bonds": 0}, "structure_from_the_learned_potentials": {"cell_angstrom": [10.5, 10.5, 30.0], "elements": "O Si O O Si O O O Si O O O Si Si O O Si O O Si Si Si O O O O O O O Si Si O O Si O Si Si O Si O O O O O O O Si O O Si O Si O Si O Si O O O Si O O O Si O O Si Si O O O O O O Hf O O Hf O Hf O Hf O O Hf O O O O O O Hf O O Hf Hf O O Hf O Hf O O O O O O Hf Hf Hf O Hf O Hf Hf O Hf O O O O Hf O O O Hf Hf O O Hf O O O Hf O O Hf O O O Hf O O O Te O Te Sm O O O O O O O Te Sm Sm O O O Te O Sm O O", "tags": "1110100111100111100000000110110111001101000010001111101001101001000010112221222212112121221121211111221121111122211211221122122112221211122212211111111111111111111111", "positions_angstrom": [[2.069, 9.812, 11.1], [1.567, 8.378, 11.637], [5.928, 6.124, 9.3], [5.727, 4.44, 7.48], [4.368, 8.174, 11.91], [9.86, 3.636, 6.08], [4.069, 10.345, 7.819], [7.688, 7.624, 10.435], [5.414, 0.352, 13.361], [6.911, 3.863, 9.874], [5.772, 7.403, 12.295], [3.89, 1.062, 5.476], [5.192, 7.603, 6.264], [6.28, 0.881, 10.926], [0.829, 4.972, 10.379], [3.152, 5.87, 9.388], [1.539, 6.152, 9.504], [2.062, 2.992, 5.829], [9.553, 6.292, 6.238], [6.739, 4.906, 8.638], [4.602, 10.347, 6.274], [10.162, 10.208, 6.706], [0.714, 2.523, 8.017], [4.682, 3.587, 5.392], [3.867, 2.398, 7.735], [1.478, 2.543, 15.071], [10.34, 6.152, 12.653], [0.279, 1.008, 5.909], [8.989, 2.428, 9.222], [8.554, 8.675, 9.522], [3.622, 2.554, 6.115], [1.208, 7.516, 10.332], [9.776, 1.391, 16.609], [7.091, 8.218, 11.791], [6.201, 0.14, 6.441], [4.479, 6.776, 9.108], [0.937, 2.282, 13.543], [0.563, 1.42, 10.469], [4.22, 1.172, 8.761], [3.158, 1.318, 9.988], [7.399, 4.626, 5.504], [4.439, 8.884, 5.566], [8.222, 4.952, 7.951], [5.248, 6.187, 5.47], [5.691, 1.166, 9.458], [1.017, 6.368, 7.946], [5.783, 4.693, 5.888], [9.318, 7.638, 8.574], [0.741, 3.706, 12.789], [0.02, 4.808, 11.824], [2.872, 7.686, 12.375], [2.012, 0.916, 11.058], [9.415, 8.057, 17.479], [8.778, 4.847, 6.405], [6.728, 9.83, 11.26], [7.301, 9.563, 6.944], [8.658, 9.953, 6.165], [5.228, 1.342, 12.067], [5.649, 10.088, 18.424], [10.303, 7.266, 7.33], [7.666, 1.734, 11.225], [10.142, 0.188, 8.26], [4.367, 7.405, 7.635], [8.206, 3.104, 10.452], [7.586, 9.566, 8.547], [0.325, 8.695, 6.676], [10.347, 1.604, 9.028], [0.586, 2.57, 6.401], [9.087, 4.045, 11.405], [6.732, 8.081, 6.541], [9.39, 9.625, 10.476], [4.382, 8.004, 10.262], [8.733, 9.418, 22.593], [5.234, 6.695, 22.792], [1.735, 8.17, 24.178], [5.223, 1.532, 19.882], [3.476, 1.774, 24.602], [10.48, 0.333, 23.072], [5.227, 4.166, 22.596], [10.481, 5.582, 23.079], [3.021, 2.825, 20.315], [5.236, 8.169, 24.183], [3.761, 5.239, 20.91], [0.329, 2.784, 20.366], [6.982, 0.331, 23.079], [4.021, 8.104, 20.401], [6.98, 1.771, 24.607], [6.712, 5.455, 21.001], [10.484, 9.465, 24.545], [1.732, 6.695, 22.79], [5.295, 4.482, 18.898], [1.668, 1.189, 20.002], [1.73, 1.446, 22.786], [1.741, 7.687, 17.536], [8.728, 2.918, 24.183], [1.949, 8.406, 20.533], [6.693, 10.274, 16.212], [10.266, 8.027, 20.283], [0.66, 2.894, 16.85], [1.076, 8.554, 15.247], [1.728, 2.917, 24.18], [6.987, 9.465, 24.556], [4.664, 0.87, 14.705], [10.446, 5.315, 20.95], [3.483, 7.025, 24.602], [8.971, 4.636, 18.762], [7.18, 5.089, 16.065], [9.16, 3.8, 20.577], [8.275, 0.953, 15.327], [4.997, 3.447, 20.567], [10.48, 1.77, 24.603], [3.482, 5.582, 23.077], [8.733, 6.696, 22.791], [5.476, 6.549, 19.855], [7.126, 4.419, 17.984], [8.731, 1.448, 22.79], [1.836, 4.532, 20.26], [1.855, 6.556, 19.84], [3.486, 9.468, 24.554], [10.485, 7.023, 24.607], [1.578, 9.749, 19.152], [7.043, 1.253, 19.052], [5.239, 9.416, 22.597], [5.232, 1.444, 22.793], [9.278, 9.693, 14.945], [8.735, 8.169, 24.18], [6.981, 5.581, 23.081], [3.27, 0.093, 20.969], [10.417, 0.235, 20.965], [3.481, 0.332, 23.076], [6.971, 4.214, 24.557], [1.738, 9.416, 22.593], [10.028, 1.45, 13.62], [5.228, 2.919, 24.182], [7.08, 0.15, 20.982], [1.247, 4.398, 18.275], [5.153, 9.819, 20.44], [8.722, 4.168, 22.599], [6.985, 7.021, 24.608], [1.728, 4.166, 22.596], [8.93, 9.432, 20.532], [10.473, 4.213, 24.553], [3.477, 4.216, 24.554], [7.035, 2.356, 17.395], [10.066, 7.966, 14.254], [0.359, 8.828, 12.69], [3.308, 7.612, 16.549], [8.989, 10.471, 12.341], [4.63, 7.311, 17.827], [9.872, 4.372, 16.03], [2.03, 1.484, 12.58], [4.598, 9.522, 12.835], [6.928, 6.393, 18.368], [7.859, 2.807, 14.664], [3.612, 9.559, 16.464], [4.928, 0.495, 16.608], [7.246, 8.451, 17.786], [0.379, 9.681, 17.105], [6.675, 8.289, 20.049], [8.181, 8.424, 12.934], [7.029, 0.377, 13.67], [8.462, 4.566, 14.792], [8.469, 10.269, 18.75], [10.479, 6.44, 18.587], [7.354, 2.969, 20.071], [1.528, 1.536, 18.05]]}, "structure_after_r2SCAN": {"cell_angstrom": [10.5, 10.5, 30.0], "elements": "O Si O O Si O O O Si O O O Si Si O O Si O O Si Si Si O O O O O O O Si Si O O Si O Si Si O Si O O O O O O O Si O O Si O Si O Si O Si O O O Si O O O Si O O Si Si O O O O O O Hf O O Hf O Hf O Hf O O Hf O O O O O O Hf O O Hf Hf O O Hf O Hf O O O O O O Hf Hf Hf O Hf O Hf Hf O Hf O O O O Hf O O O Hf Hf O O Hf O O O Hf O O Hf O O O Hf O O O Te O Te Sm O O O O O O O Te Sm Sm O O O Te O Sm O O", "tags": "1110100111100111100000000110110111001101000010001111101001101001000010112221222212112121221121211111221121111122211211221122122112221211122212211111111111111111111111", "positions_angstrom": [[1.894, 9.793, 11.226], [1.425, 8.313, 11.647], [5.905, 6.096, 9.32], [5.727, 4.44, 7.48], [4.218, 8.094, 11.84], [9.86, 3.636, 6.08], [4.069, 10.345, 7.819], [7.598, 7.622, 10.352], [5.172, 0.181, 13.377], [6.944, 3.884, 9.894], [5.64, 7.369, 12.235], [3.89, 1.062, 5.476], [5.192, 7.603, 6.264], [6.202, 0.863, 10.992], [0.868, 4.912, 10.34], [3.155, 5.858, 9.388], [1.544, 6.139, 9.486], [2.062, 2.992, 5.829], [9.553, 6.292, 6.238], [6.739, 4.906, 8.638], [4.602, 10.347, 6.274], [10.162, 10.208, 6.706], [0.714, 2.523, 8.017], [4.682, 3.587, 5.392], [3.867, 2.398, 7.735], [1.564, 2.284, 15.037], [10.309, 6.036, 12.524], [0.279, 1.008, 5.909], [8.945, 2.353, 9.224], [8.543, 8.676, 9.522], [3.622, 2.554, 6.115], [1.138, 7.49, 10.294], [9.465, 0.83, 16.625], [6.953, 8.182, 11.699], [6.201, 0.14, 6.441], [4.479, 6.776, 9.108], [1.163, 2.229, 13.45], [0.599, 1.456, 10.445], [4.22, 1.172, 8.761], [3.142, 1.173, 9.946], [7.399, 4.626, 5.504], [4.439, 8.884, 5.566], [8.222, 4.952, 7.951], [5.248, 6.187, 5.47], [5.662, 1.205, 9.512], [1.017, 6.368, 7.946], [5.783, 4.693, 5.888], [9.318, 7.638, 8.574], [0.9, 3.731, 12.826], [0.093, 4.649, 11.764], [2.748, 7.552, 12.302], [2.009, 0.882, 11.043], [8.997, 7.201, 17.184], [8.778, 4.847, 6.405], [6.618, 9.798, 11.257], [7.301, 9.563, 6.944], [8.658, 9.953, 6.165], [5.176, 1.292, 12.17], [5.264, 9.209, 18.315], [10.303, 7.266, 7.33], [7.578, 1.733, 11.289], [10.142, 0.188, 8.26], [4.367, 7.405, 7.635], [8.185, 3.033, 10.458], [7.586, 9.566, 8.547], [0.325, 8.695, 6.676], [10.347, 1.604, 9.028], [0.586, 2.57, 6.401], [9.167, 3.886, 11.411], [6.732, 8.081, 6.541], [9.33, 9.614, 10.526], [4.312, 8.02, 10.203], [8.32, 8.421, 22.412], [4.82, 5.698, 22.611], [1.321, 7.172, 23.997], [4.8, 0.614, 19.76], [3.062, 0.776, 24.42], [10.067, -0.664, 22.89], [4.814, 3.169, 22.414], [10.067, 4.585, 22.897], [2.624, 1.904, 20.166], [4.822, 7.171, 24.001], [3.364, 4.314, 20.74], [-0.075, 1.803, 20.129], [6.568, -0.666, 22.898], [3.6, 7.14, 20.15], [6.566, 0.774, 24.426], [6.254, 4.484, 20.807], [10.07, 8.467, 24.364], [1.318, 5.698, 22.609], [4.869, 3.526, 18.68], [1.319, 0.279, 19.786], [1.317, 0.448, 22.605], [1.484, 6.796, 17.339], [8.314, 1.921, 24.002], [1.518, 7.49, 20.331], [6.083, 9.366, 16.007], [9.851, 7.093, 20.051], [0.506, 2.128, 16.716], [0.744, 7.712, 15.061], [1.315, 1.92, 23.998], [6.574, 8.468, 24.374], [4.34, 0.556, 14.733], [10.036, 4.335, 20.793], [3.07, 6.028, 24.42], [8.589, 3.65, 18.572], [6.98, 4.084, 15.895], [8.782, 2.826, 20.375], [7.744, 0.275, 15.603], [4.598, 2.524, 20.381], [10.067, 0.773, 24.422], [3.068, 4.585, 22.896], [8.319, 5.698, 22.61], [5.061, 5.596, 19.648], [6.738, 3.485, 17.831], [8.317, 0.451, 22.608], [1.444, 3.635, 20.125], [1.433, 5.635, 19.669], [3.072, 8.47, 24.372], [10.072, 6.025, 24.425], [1.179, 8.851, 18.971], [6.618, 0.294, 18.938], [4.826, 8.418, 22.416], [4.818, 0.447, 22.612], [9.04, 9.34, 14.965], [8.321, 7.172, 23.998], [6.567, 4.583, 22.899], [2.858, -0.885, 20.792], [10.015, -0.741, 20.788], [3.067, -0.666, 22.895], [6.558, 3.216, 24.375], [1.324, 8.419, 22.411], [10.337, 1.373, 13.314], [4.814, 1.922, 24.0], [6.682, -0.813, 20.794], [0.965, 3.491, 18.155], [4.732, 8.834, 20.256], [8.309, 3.17, 22.417], [6.572, 6.024, 24.426], [1.315, 3.169, 22.415], [8.53, 8.483, 20.319], [10.06, 3.216, 24.371], [3.063, 3.219, 24.372], [6.674, 1.338, 17.176], [9.726, 7.426, 13.958], [0.179, 8.592, 12.692], [2.94, 6.81, 16.216], [8.933, 10.439, 12.506], [4.346, 6.533, 17.422], [9.754, 3.779, 16.014], [2.306, 1.584, 12.463], [4.343, 9.466, 12.69], [6.538, 5.406, 18.186], [8.007, 1.988, 14.52], [3.179, 8.787, 16.131], [4.422, -0.286, 16.486], [6.758, 7.524, 17.479], [0.008, 8.923, 16.882], [6.236, 7.316, 19.858], [8.062, 8.245, 12.836], [6.731, -0.005, 13.783], [8.405, 3.786, 14.718], [8.067, 9.371, 18.542], [10.099, 5.519, 18.233], [6.939, 2.06, 19.853], [1.351, 0.663, 17.834]]}, "notes_on_the_results": {"known_limit": "Where our DFT code holds a lanthanide's 4f shell in the core, it uses pslibrary's PAW files with an added f projector. That projector was set by agreement with VASP, so a repeat in VASP isn't wholly independent. "}, "run_times": ["melt and quench of 2 cells with the learned potential PET-MAD, 64 runs (166 atoms): 2,149 to 7,914 s each on 4 vCPUs (AMD EPYC, Intel Xeon).", "r²SCAN relaxation in our DFT code, 128 runs (166 atoms): 129 to 959 s each on 16 vCPUs (AMD EPYC, Intel Xeon).", "HSE06 single point in our DFT code, 4 runs (166 atoms): 522 to 1,186 s each on 16 vCPUs (AMD EPYC, Intel Xeon)."]}